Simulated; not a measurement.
{"formula": "CsCeZnS3", "space_group": "Cmcm", "property": "core-level shift in X-ray photoemission", "of": {"line": "Cs 3d", "reference": "caesium, in space group 229"}, "method": {"name": "r²SCAN without spin–orbit coupling, with a core electron taken out of one atom in a supercell of 48 atoms, and the valence electrons relaxed (ΔSCF). Our own script subtracts the reference crystal's result", "program": "VASP 6.6.1, with our DFT code and pydefect 0.10.1 for a charged supercell's images", "known_error": "Our only tests on magnets were ten lines of Fe, Co, Ni, NiO, Co₃Sn₂S₂, CuBi₂O₄ and VN (to which r²SCAN gives moments), of which divalent Cu's lay 1.5 eV below the measured one, and the others from 0.7 below to 0.4 above, while in ionic oxides without moments most lines were about 1 eV too high."}, "notes": ["The hole leaves the supercell charged. The screening part includes a correction of +0.37 eV for its periodic images, with the electrons' permittivity of 4.0 to 5.4 that our DFT code gives in PBEsol+U.", "Counted from the valence band's top, as the known error's measurements of such crystals are too, a shift tells as much of that top as of the atom's charge. Counted from the Fermi level, as most spectra are, the line would lie higher by up to that top's real distance from the conduction band. The top is r²SCAN's, whose error differs between kinds of state, so a small shift between two crystals with unlike tops may be the functional's.", "The f states of Ce are treated as ordinary bands, without spin–orbit coupling or a correction for their correlation. If they lie at the valence band's top, the energy, which is counted from there, is less sure than usual.", "A positive shift is a higher binding energy than the reference's. The initial-state part is from the level's depth in the ground state, and the screening part is positive where the hole is screened less well than in the reference. Satellites, vibrations and surfaces are left out.", "The level's depth is from the crystal's own cell, and the screening part from two runs of the supercell with the same settings, with the hole and without. There the hole's atom is a species of its own, and the others may have softer PAW files.", "The reference was calculated at its measured structure.", "The remaining notes are on the crystal's structure and ground state.", "r²SCAN leaves the 4f electron of trivalent Ce at the Fermi level, which can make an insulator a metal. A partly filled 4f shell has several states in r²SCAN, and a calculation can end in one that is up to 0.1 eV per atom above the lowest.", "r²SCAN+rVV10 can choose the wrong magnetic order, or give one to a crystal that really has none."], "caution": "The crystal's structure or ground state is in some doubt; see the notes after the results.", "structure": {"cell": {"a": 4.134, "b": 15.169, "c": 10.957}, "sites": [["Cs", "4c", 0, 0.2614, 0.25], ["Ce", "4a", 0, 0, 0], ["Zn", "4c", 0, 0.5411, 0.25], ["S", "4c", 0, 0.9503, 0.25], ["S", "8f", 0, 0.3813, 0.5694]], "relaxed_in": "r²SCAN+rVV10", "starting_structure": "a calculated one from the Alexandria database"}, "values": {"binding_energy_from_the_valence_band_top_eV": 726.01, "binding_energy_shift_eV": -0.59, "initial_state_part_eV": -1.62, "screening_part_eV": 1.03, "counted_from": "the valence band's top", "reference_counted_from": "the Fermi level"}, "ground_state": {"method": "r²SCAN+rVV10", "program": "our DFT code", "energy_above_hull_meV_per_atom": 0, "magnetic_order": "antiferromagnetic"}, "notes_on_the_results": {"notes": ["The spins were started in the crystal's antiferromagnetic order. The reference, caesium, is calculated with no moments allowed, so any shift includes what the moments themselves do.", "The remaining notes are on the crystal's structure and ground state.", "Beside the open 4f shell of trivalent Ce, the gap in r²SCAN+rVV10 usually opens at the 4f levels, and one of this size was typically a third of HSE06's in our tests."]}, "run_times": {"this_property": ["Our DFT code, PBEsol+U DFPT permittivity and Born charges with their ground state (24 atoms, 60 k-points, 96-point k-mesh for the field's response in a reduced basis, spin-polarised): 9.1 min on 32 vCPUs (AMD EPYC).", "pydefect, image-charge correction: 2 s on 4 vCPUs (Intel Xeon).", "Its runs, timed or not, include those on its reference."]}}